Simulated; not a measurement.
{"formula": "C12H13CdCl2N5", "space_group": "P-1", "property": "Bader charges", "method": {"name": "r²SCAN+rVV10, with Bader's analysis of the density", "program": "our DFT code", "known_error": "In our tests on over 100 crystals, our DFT code's and VASP's mean charges of an element differed by 0.01 e in the median, and by about 0.3 e at most, in perchlorates, where our DFT code's match a calculation with all the electrons."}, "notes": ["Sites are numbered by element in the order of the structure's list, and are given only where an element's atoms differ by 0.05 e or more.", "A Bader charge is not an oxidation state: in a salt it's usually smaller, and in an alloy it also counts how the atoms share the space.", "Our own script averages the atoms' charges, and gives any maximum of the density on a bond between two like atoms of a non-metal or metalloid to those atoms.", "The remaining notes are on the crystal's structure and ground state.", "The gap in r²SCAN+rVV10 is typically 20 to 30% too narrow, by our tests."], "values": {"mean_charges_e": {"Cd": 1.22, "C": 0.28, "N": -0.84, "H": 0.08, "Cl": -0.68}, "charges_of_unlike_sites_e": {"C1": 1.05, "C2": 0.71, "C3": 0.04, "C4": 0.44, "C5": -0.02, "C6": -0.03, "C7": -0.03, "C8": 0.34, "C9": 0.0, "C10": 0.38, "C11": 0.43, "C12": 0.0, "N1": -1.3, "N2": -0.07, "N3": -1.32, "N4": -0.86, "N5": -0.67, "H1": 0.11, "H2": 0.08, "H3": 0.04, "H4": 0.06, "H5": 0.03, "H6": 0.01, "H7": 0.16, "H8": 0.07, "H9": 0.14, "H10": 0.02, "H11": 0.11, "H12": 0.13, "H13": 0.11}, "mean_basin_volumes_Å3": {"Cd": 17.7, "C": 9.9, "N": 12.0, "H": 6.0, "Cl": 32.1}}, "structure": {"cell": {"a": 7.454, "b": 9.585, "c": 10.071, "alpha": 76.3, "beta": 81.38, "gamma": 88.88}, "sites": [["Cd", "2i", 0.1302, 0.3998, 0.1512], ["C", "2i", 0.0004, 0.7291, 0.5179], ["C", "2i", 0.1576, 0.7978, 0.2717], ["C", "2i", 0.1879, 0.2364, 0.5105], ["C", "2i", 0.2347, 0.6555, 0.621], ["C", "2i", 0.2315, 0.076, 0.539], ["C", "2i", 0.2496, 0.8835, 0.9088], ["C", "2i", 0.2589, 0.0345, 0.884], ["C", "2i", 0.2987, 0.6969, 0.4838], ["C", "2i", 0.4022, 0.8026, 0.8897], ["C", "2i", 0.4266, 0.9705, 0.1848], ["C", "2i", 0.4335, 0.1212, 0.1574], ["C", "2i", 0.4197, 0.1116, 0.8366], ["N", "2i", 0.0497, 0.6755, 0.6411], ["N", "2i", 0.1483, 0.0573, 0.2183], ["N", "2i", 0.1501, 0.7437, 0.4193], ["N", "2i", 0.246, 0.9375, 0.2231], ["N", "2i", 0.2586, 0.1672, 0.1792], ["H", "2i", 0.0206, 0.8071, 0.2466], ["H", "2i", 0.1192, 0.8294, 0.9461], ["H", "2i", 0.1464, 0.0139, 0.6306], ["H", "2i", 0.1362, 0.0926, 0.9063], ["H", "2i", 0.2116, 0.2796, 0.5981], ["H", "2i", 0.2111, 0.0322, 0.4519], ["H", "2i", 0.2338, 0.7233, 0.2186], ["H", "2i", 0.2796, 0.2963, 0.421], ["H", "2i", 0.3078, 0.6097, 0.7052], ["H", "2i", 0.3729, 0.0607, 0.5551], ["H", "2i", 0.4319, 0.6939, 0.4259], ["H", "2i", 0.3978, 0.6864, 0.9127], ["H", "2i", 0.4257, 0.2273, 0.8223], ["Cl", "2i", 0.0971, 0.384, 0.905], ["Cl", "2i", 0.4025, 0.5146, 0.1933]], "relaxed_in": "r²SCAN+rVV10", "starting_structure": "a measured one from the Crystallography Open Database"}, "ground_state": {"method": "r²SCAN+rVV10", "program": "our DFT code", "energy_above_hull_meV_per_atom": 217, "magnetic_order": "none"}, "run_times": {"this_property": ["Our DFT code, r²SCAN+rVV10 single point with Bader charges (66 atoms, 60 k-points): 46 s on 16 vCPUs (AMD EPYC)."]}}